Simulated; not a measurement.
{"material": "amorphous Si₀.₆Zr₀.₄O₁.₇₁N₀.₁₉ on GaN", "family": "amorphous insulators on GaN and silicon carbide", "design": {"channel": "GaN", "host": "Si", "guest": "Zr", "share": 0.4, "nitrogen": 0.1}, "what": "band alignment of amorphous Si₀.₆Zr₀.₄O₁.₇₁N₀.₁₉ on GaN(0001)", "method": "The line-up is the mean of 10 stacks in r²SCAN, and the insulator's edges are the median of 6 vibrating cells in dielectric-dependent PBE0. All were quenched with the learned potential PET-MAD. The channel's edges are HSE06's, with spin–orbit coupling. The code is our DFT code, but for the channel's lattice and spin–orbit shift and the permittivity, which are VASP's. The interfaces are abrupt, with no interlayer. A stack has a gap if r²SCAN gives it over 0.3 eV at its one k-point. The others are averaged in, and the barriers are unsound if they are the majority. The optical permittivity is from r²SCAN in VASP.", "check_against_measurements": {"summary": "Barriers for holes were compared with 18 photoemission values from three groups, mostly of simple oxides on GaN. A change of insulator within one group's values was 0.63 eV off, against 1.03 eV for predicting no change, but among the metal oxides alone it was hardly better than predicting no change. Barriers for electrons failed the same check (1.6 eV off, no better than no change), and oxynitrides, the interface's own dipole and the other properties are unchecked.", "properties": {"barrier for holes": {"bar": "missed, with an error in a change of 0.63 eV, where 0.5 was allowed and predicting no change gives 1.03", "least_change_taken_as_resolved": "0.65 eV"}}, "failed": {"barrier for electrons": "an error in a change of 1.63 eV, against a bar of 0.50 and 1.60 for predicting no change"}}, "known_limit": "Against 12 measured cases on GaN and SiC, ten of this method's conduction edges were within about 0.8 eV, as often high as low. MgO's was about 3 eV too low, and that of an oxide of Al and Ti 1.5 eV too high. So a change in the barrier for electrons between insulators was no better than predicting none.", "caveats": ["By our own rule, a cell is partly crystallised if its cations' strongest Bragg peak is over half a perfect crystal's. Glassy ones have 0.15 to 0.4 of it, and some lie between.", "The hybrid's gaps of these glasses can miss those of real films by about 2 eV either way. Silica's is 9.9 eV against a measured 8.9 (Afanas'ev and Stesmans, 2000), and MgO's barriers on GaN are 2.3 eV for holes and 0.1 for electrons, against a measured 1.2 and 2.8 (Supardan and colleagues, 2019)."], "against_photoemission": "This very pair wasn't compared. In the check's SiO₂ on GaN, the barrier for holes is within 0.1 eV of the median of 2 series of measurements (whose values span 1.2 eV). Nitrogen moves the valence edge, and this design may miss by another amount.", "percent_of_stacks_with_a_gap": 100.0, "channel_gap_ev": 3.154, "values": {"electron_barrier_ev": 2.526, "hole_barrier_ev": 0.953, "insulator_gap_ev": 6.633, "density_g_cm3": 3.388, "optical_permittivity": 3.12}, "standard_errors_of_sampling": {"electron_barrier_ev": 0.186, "hole_barrier_ev": 0.137, "insulator_gap_ev": 0.157, "density_g_cm3": 0.055, "optical_permittivity": 0.042}, "partly_crystallised_but_counted_with_the_rest": {"stacks": "0 of 10", "cells_of_the_glass": "0 of 6"}, "definitions": "The barrier for holes is the channel's valence edge less the insulator's, and that for electrons is the insulator's conduction edge less the channel's. By our own rule, the glass's valence edge passes over one filled level for every 20 anions, which in oxides usually puts it 0.2 to 0.7 eV under the highest, and with nitrogen can put it further. Its conduction edge passes over up to as many empty levels that are spread over fewer than ten atoms.", "run_times": ["r²SCAN and HSE06 on the channel's crystal in our DFT code (4 atoms): 11 s on 16 vCPUs (Intel Xeon).", "melt, quench and vibrations of the glass with PET-MAD, 6 runs (110 atoms): 1,999 to 2,077 s each on 4 vCPUs (AMD EPYC).", "r²SCAN relaxation of the glass in our DFT code, 6 runs (110 atoms): 209 to 580 s each on 16 vCPUs (Intel Xeon).", "levels of the glass in our DFT code, once with HSE06 and twice with dielectric-dependent PBE0, 6 runs (110 atoms): 206 to 447 s each on 16 vCPUs (AMD EPYC, Intel Xeon).", "melt and quench of the insulator on the channel with PET-MAD, 10 runs (293 atoms): 727 to 2,037 s each on 16 vCPUs (AMD EPYC, Intel Xeon).", "r²SCAN relaxation of the stack in our DFT code, 10 runs (383 atoms): 413 to 1,326 s each on 16 vCPUs (AMD EPYC, Intel Xeon)."]}